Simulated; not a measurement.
{"formula": "RbLaMgS3", "space_group": "Cmcm", "property": "spin–orbit splittings at the band edges", "method": {"name": "r²SCAN with spin–orbit coupling", "program": "dft", "known_error": "In our tests on 11 semiconductors with no atom heavier than tellurium, r²SCAN's split-off energies were typically 5% under the measured ones (in Carrier and Wei, arXiv:cond-mat/0403409), while its gaps are usually too narrow, and its spin splittings have had only one test against measurement (Sakano et al., arXiv:1205.3005)."}, "notes": ["The bands, and so the gap, were made self-consistent with spin–orbit coupling, with no atom moved.", "The crystal has an inversion, which with time reversal keeps every level twofold, so no band's spins are split.", "Coordinates of k are in the reciprocal axes of the conventional cell.", "The remaining notes are on the crystal's structure and ground state.", "The gap in r²SCAN+rVV10 is typically 20 to 30% too narrow, by our tests."], "values": {"r²SCAN_gap_without_the_coupling_eV": 3.34, "r²SCAN_gap_with_the_coupling_eV": 3.33, "valence_top_at": "Γ", "conduction_bottom_at": "zone-boundary point k = (0, 1, 0)", "valence_spin_splitting_meV": 0, "valence_spin_splitting_coefficient_α_eV_Å": 0, "conduction_spin_splitting_meV": 0, "conduction_spin_splitting_coefficient_α_eV_Å": 0}, "structure": {"cell": {"a": 4.264, "b": 14.328, "c": 11.353}, "sites": [["Rb", "4c", 0, 0.2579, 0.25], ["La", "4a", 0, 0, 0], ["Mg", "4c", 0, 0.5368, 0.25], ["S", "4c", 0, 0.9439, 0.25], ["S", "8f", 0, 0.3766, 0.5693]], "relaxed_in": "r²SCAN+rVV10", "starting_structure": "a calculated one from the Open Quantum Materials Database"}, "ground_state": {"method": "r²SCAN+rVV10", "program": "dft", "energy_above_hull_meV_per_atom": 80, "magnetic_order": "none"}, "notes_on_the_results": {"notes": ["Without the coupling, neither edge is a threefold level that lies clear of the other bands, so no split-off energy is given."]}, "run_times": {"this_property": ["r²SCAN single point, 2 runs (12 atoms): 13 s (24 k-points) and 26 s (108 k-points) on 4 vCPUs (Intel Xeon).", "r²SCAN single point with band energies (12 atoms, 24 k-points, bands at 58 k-points): 9 s on 16 vCPUs (Intel Xeon).", "r²SCAN single point with band energies, 2 runs (12 atoms, 24 k-points, bands at 10 k-points): 15 to 16 s each on 4 vCPUs (Intel Xeon).", "r²SCAN+SOC single point with band energies (12 atoms, 24 k-points, with a search for the band edges over many further k-points): 19 s on 16 vCPUs (Intel Xeon).", "Together these used 12 vCPU-minutes."]}}